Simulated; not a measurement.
{"fragment": "N2H4", "formula": "H4N2", "covered_by": "PF3*, 3 in the cell, or 2.9 a nm²", "face": "Ir(111)", "about": "Part of a network of reactions for the thermal atomic layer deposition of Ir on itself. The slab was cut from the crystal at rev-vdW-DF2's lattice (a = 3.859 Å), and is 11.1 Å thick, with its lowest 67% of atoms held. In rev-vdW-DF2's tests of this slab with Cl, CO and an adatom, a finer k-mesh than the energies' moved an energy of adsorption by up to 0.02 eV (1.0%), a wider cell (where the site was the same) by 0.05 eV (2.3%), and more held layers by 0.06 eV (2.9%), where the percentages are of those energies' mean size.", "method": "Plane-wave PAW DFT in our DFT code. rev-vdW-DF2 made the structures and vibrations, from starts that learned potentials proposed, and r²SCAN+rVV10, optB88-vdW and RPBE are single points on those structures. optB88-vdW is close kin to rev-vdW-DF2, so their agreement shows little. RPBE has no dispersion, so it binds large fragments too weakly, to the slab and to each other. A star marks what is adsorbed. Energies are electronic, with no zero-point energy unless they say so. PET-MAD ran with D3 dispersion. The slab is Ir96, with its lowest 64 atoms held, in a cell of 1.03 nm² by 27.5 Å, with a dipole correction. Its k-mesh is 2×2 shifted for structures and 3×3 shifted for energies, which are extrapolated from a Gaussian smearing of 0.2 eV. Each energy had a search for lower electronic states. rev-vdW-DF2's also tested for a magnet, and the other methods have spin only where it found one. In a bond or a structure the slab's atoms are marked (s) and the layer's (l), and z is from the slab's highest atom under the layer alone. Atoms count as bonded within 1.22 times the sum of their covalent radii plus 0.1 Å, and hollows of different stacking aren't told apart. Wavenumbers are with the slab held still, so by the reduced mass the stretch of a bond to one of its atoms is too low, by up to about half where that atom is much the lighter. The layer is held still too, so the stretch of a heavy atom's bond to one of its light atoms can be several times too low. The layer's copies are spectators, and whatever the equation names is added to them. Every structure has that same count, which stay whole on the slab but are arranged anew, and its energy is taken against the layer alone, as its own search arranged it, which needn't be the lowest way. What is added can squeeze the spectators into the rest of a small cell, which can cost more than on a wide face at this coverage. Only a metal atom that is added, bare or in a complex, may bond to spectators, and not if one of its ligands is their like. Any other bond to one counts as another species, and so as another step. Whether such a layer would form, or last at a process's temperature, isn't tested here.", "the_layer_alone_in_rev-vdW-DF2": {"copies_by_their_bonds": {"P to 1 Ir": 3}}, "known_errors": ["Against 9 binding energies of H, O and small molecules on Ru, Rh and Ir, derived from measurements, the mean absolute error was 0.33 eV (29% of the mean size) in rev-vdW-DF2, 0.49 (43%) in r²SCAN+rVV10, 0.33 (29%) in optB88-vdW and 0.29 (25%) in RPBE. In rev-vdW-DF2, all of them were too strong. RPBE's error is mostly that of NH₃ and two alkanes, which it binds too weakly or not at all. In rev-vdW-DF2, 7 differences between them of over 0.2 eV (0.61 on average) were 25% off, and 100% had the right sign. So rev-vdW-DF2 missed our pass mark (0.2 eV and 25%, with differences under 50% off and 85% right in sign). Trends between faces are barely tested. No measured case had a halogen, a precursor or a large ligand, or was on Mo or a compound.", "That check is of clean faces. Among spectators only two values were checked, water's binding among O on Ru and CO's barrier to burning among O on Rh (with 0.44 of a layer, against the measured 0.5), and the mean absolute error was 0.18 eV (20% of the mean size) in rev-vdW-DF2, 0.33 (37%) in r²SCAN+rVV10, 0.18 (21%) in optB88-vdW and 0.27 (30%) in RPBE. These are too few for a pass.", "A lower arrangement may exist. A fragment that is no step's reactant has seldom had such a start.", "Of 161 random states and tops on covered faces, a search twice as long from another seed found one lower by over 0.1 eV for 29 (18%), by 1.12 eV at most, and only a higher one for 25. It found one for 1 of the 2 that had none.", "In 14 random cases with no spin in the narrower cells, VASP's r²SCAN+rVV10 gave the saddles' heights over their two ends within 0.008 eV of this program's on average (1.0% of their mean size), and 0.04 eV at worst."], "search": "The learned potential PET-MAD relaxed 72 starts, and then 32 changes to the lowest. Another learned potential relaxed the lowest again. DFT relaxed 5 of the proposed structures.", "reaction": "N2H4(g) → N2H4*", "its_energy_eV": {"covered": {"rev-vdW-DF2": -1.8, "r²SCAN+rVV10": -2.0, "optB88-vdW": -1.78, "RPBE": -0.76, "range": "1.24 eV, 78% of their mean size (0.22 eV without RPBE)", "signs": "agree"}, "clean": {"rev-vdW-DF2": -1.73, "r²SCAN+rVV10": -1.99, "optB88-vdW": -1.65, "RPBE": -0.74}}, "rise_from_the_clean_face_eV": {"rev-vdW-DF2": -0.07, "r²SCAN+rVV10": 0.0, "optB88-vdW": -0.13, "RPBE": -0.02, "range": "0.13 eV, of values near zero (0.13 eV without RPBE)", "signs": "too near zero to tell"}, "in_rev-vdW-DF2": {"bonded": "N to 1 Ir (×2)", "bonded_on_the_clean_face": "N to 1 Ir (×2)", "bonds_to_the_slab_Å": {"N1–Ir(s)": [2.17], "N4–Ir(s)": [2.14]}, "own_bonds_Å": {"N1–H2": 1.03, "N1–H3": 1.03, "N1–N4": 1.49, "N4–H5": 1.03, "N4–H6": 1.03}, "bader_charge_e": 0.35, "bader_charges_e": {"N1": -0.66, "H2": 0.42, "H3": 0.42, "N4": -0.65, "H5": 0.41, "H6": 0.41}, "work_function_eV": {"the_layer_alone": 5.55, "with_it": 4.57}, "wavenumbers_cm-1": "99 140 208 336 472 576 582 811 1098 1119 1129 1336 1523 1546 3274 3286 3365 3376", "to_the_nearest_spectators_Å": ["H2–F(l) 2.52", "H3–F(l) 2.53", "N1–P(l) 3.47"], "structure_Å": "N1 0.00 0.00 1.92; H2 -0.58 -0.70 2.41; H3 0.89 0.13 2.42; N4 -0.73 1.29 1.90; H5 -1.63 1.18 2.39; H6 -0.16 2.01 2.38; Ir(s) 0.32 -0.54 -0.16; Ir(s) -1.04 1.80 -0.16; F(l) -2.74 -1.90 2.91; F(l) 3.00 1.45 2.90; P(l) 1.73 -3.00 2.14"}, "run_times": ["a search for a fragment's layers with the learned potential PET-MAD (128 atoms): 2,328 s on 16 vCPUs (AMD EPYC).", "anneals by molecular dynamics, and relaxations with a learned potential, and not DFT (108 atoms): 124 s on one shared H100.", "relaxations with a learned potential, and not DFT, 2 runs (108 to 114 atoms): 2 to 5 s each on one shared H100.", "rev-vdW-DF2 relaxation of a slab in our DFT code, 10 runs (108 to 114 atoms): 72 to 310 s each on 16 vCPUs (AMD EPYC, Intel Xeon).", "rev-vdW-DF2 single point on a slab in our DFT code, with a search for lower electronic states, 3 runs (108 to 114 atoms): 36 to 538 s each on 16 vCPUs (AMD EPYC).", "a search for a fragment's poses with the learned potential PET-MAD (102 atoms): 273 s on 16 vCPUs (AMD EPYC).", "a search for a fragment's poses among spectators with the learned potential PET-MAD (114 atoms): 459 s on 16 vCPUs (Intel Xeon).", "r²SCAN+rVV10 single point on a slab in our DFT code, with a search for lower electronic states, 2 runs (108 to 114 atoms): 253 to 264 s each on 16 vCPUs (AMD EPYC).", "optB88-vdW single point on a slab in our DFT code, with a search for lower electronic states, 2 runs (108 to 114 atoms): 64 to 97 s each on 16 vCPUs (AMD EPYC).", "RPBE single point on a slab in our DFT code, with a search for lower electronic states, 2 runs (108 to 114 atoms): 71 to 76 s each on 16 vCPUs (AMD EPYC, Intel Xeon).", "rev-vdW-DF2 force constants of an adsorbate by finite differences in our DFT code (114 atoms): 853 s on 16 vCPUs (Intel Xeon)."]}